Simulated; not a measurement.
{"formula": "Zr6FeAl2", "space_group": "P-62m", "property": "core-level shift in X-ray photoemission", "of": {"line": "Zr 3d", "reference": "zirconium, in space group 194"}, "method": {"name": "r²SCAN without spin–orbit coupling, with a core electron lifted to the Fermi level on one atom in a supercell of 72 atoms, and the valence electrons relaxed (ΔSCF). Our own script subtracts the reference crystal's result", "program": "VASP 6.6.1", "known_error": "Our only tests on magnets were ten lines of Fe, Co, Ni, NiO, Co₃Sn₂S₂, CuBi₂O₄ and VN (to which r²SCAN gives moments), of which divalent Cu's lay 1.5 eV below the measured one, and the others from 0.7 below to 0.4 above, while in ionic oxides without moments most lines were about 1 eV too high."}, "notes": ["The sites of Zr are numbered as the structure lists them, and a value without a site is the mean over its atoms.", "A positive shift is a higher binding energy than the reference's. The initial-state part is from the level's depth in the ground state, and the screening part is positive where the hole is screened less well than in the reference. Satellites, vibrations and surfaces are left out.", "The level's depth is from the crystal's own cell, and the screening part from two runs of the supercell with the same settings, with the hole and without. There the hole's atom is a species of its own, and the others may have softer PAW files.", "The reference was calculated at its measured structure.", "The remaining notes are on the crystal's structure and ground state.", "r²SCAN puts the magnetic metals Cr, Fe and Co too low in energy beside many of their compounds, so one that has been made can seem unstable, most of all where that element is among its competing phases.", "A non-collinear magnetic order, of which none was calculated, may be lower.", "r²SCAN can give a metal moments that are too large, or that the real one lacks, and can choose the wrong order."], "values": {"binding_energy_from_the_fermi_level_eV": 178.55, "binding_energy_shift_eV": -0.25, "initial_state_part_eV": -0.29, "screening_part_eV": 0.04, "binding_energy_from_the_fermi_level_by_site_eV": {"Zr1": 178.64, "Zr2": 178.46}, "binding_energy_shift_by_site_eV": {"Zr1": -0.16, "Zr2": -0.34}, "initial_state_part_by_site_eV": {"Zr1": -0.15, "Zr2": -0.43}, "screening_part_by_site_eV": {"Zr1": -0.01, "Zr2": 0.08}, "counted_from": "the Fermi level", "reference_counted_from": "the Fermi level"}, "structure": {"cell": {"a": 7.952, "c": 3.332}, "sites": [["Zr", "3f", 0.3975, 0, 0], ["Zr", "3g", 0.7493, 0, 0.5], ["Fe", "1a", 0, 0, 0], ["Al", "2d", "1/3", "2/3", 0.5]], "relaxed_in": "r²SCAN", "starting_structure": "a measured one from the Crystallography Open Database"}, "ground_state": {"method": "r²SCAN", "program": "our DFT code", "energy_above_hull_meV_per_atom": 40, "magnetic_order": "antiferromagnetic"}, "notes_on_the_results": {"notes": ["The spins were started in the crystal's antiferromagnetic order. The reference, zirconium, is calculated with no moments allowed, so any shift includes what the moments themselves do."]}, "run_times": {"this_property": ["VASP, r²SCAN ground state with its core levels, 2 runs: 45 s (2 atoms, 5,733 k-points) and 2.5 h (18 atoms, 240 k-points, spin-polarised) on 16 vCPUs (AMD EPYC).", "VASP, r²SCAN ΔSCF core-level binding energy from a ground state and a core-hole run, 3 runs: from 9.2 min (36 atoms, 48 k-points) to 84 min (72 atoms, 16 k-points, spin-polarised) on 16 vCPUs, summing to 2.7 h.", "Together these used 83 vCPU-hours.", "Its runs, timed or not, include those on its reference."]}}